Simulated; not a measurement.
{"formula": "CaCu2Sn2", "space_group": "C2/m", "property": "relaxed structure and formation energy", "method": {"name": "r²SCAN", "program": "dft", "known_error": "On alloys and other crystals with few anions or none in our tests, it missed measured formation enthalpies by 0.05 eV per atom and volumes by 1.5% on average."}, "notes": ["A learned potential took the relaxation's first steps, and DFT finished it. No distortion of lower symmetry was looked for, except any that an order of spins or orbitals brings, so the crystal may be unstable against one.", "The values with spin–orbit coupling rest on a further run, with no atom moved. All the others leave it out.", "The hull is built from a list of measured and predicted phases of these elements, in the same method. Most of those were relaxed by a learned potential and then loosely by DFT, which in a few left the potential's cell as it was.", "In our tests the cohesive energies of 22 transition metals missed by 0.4 eV per atom on average, and a compound carries its elements' errors in proportion.", "The states at the Fermi level are averaged over about 0.1 eV.", "The formation energy is relative to fcc Ca, fcc Cu and grey Sn.", "r²SCAN puts grey tin, the reference for Sn, about 0.1 eV per atom too far below white tin, the metal (against the real difference in Mehl et al., arXiv:2010.07168). So a metal's formation energy can be about 0.1 eV too high for each Sn atom, as our fit to measured intermetallics also finds, with a wide scatter. That changes its energy above the hull only where elemental Sn is a competing phase."], "caution": "Some of these results are doubtful; see the notes after them.", "values": {"formation_energy_eV_per_atom": -0.34, "energy_above_hull_meV_per_atom": 0, "cohesive_energy_eV_per_atom": 3.62, "band_gap_eV": 0.0, "states_at_fermi_level_per_eV_per_atom": 0.34, "unenhanced_sommerfeld_coefficient_mJ_per_K2_per_mol_of_atoms": 0.8, "density_g_per_cm3": 6.37, "volume_Å3_per_atom": 21.11, "magnetic_order": "none", "formation_energy_with_spin_orbit_eV_per_atom": -0.34, "band_gap_with_spin_orbit_eV": 0.0, "states_at_fermi_level_with_spin_orbit_per_eV_per_atom": 0.34, "dimensions_of_bonding": 3, "is_polar": false, "nearest_neighbours_Å": {"Cu–Cu": 2.52, "Cu–Sn": 2.6, "Ca–Cu": 3.12}, "neighbours": {"Ca": "6 Cu (2 at 3.12 and 4 at 3.26 Å) and 8 Sn (4 at 3.42 and 4 at 3.64 Å) [2 more Sn at 3.81 Å]", "Cu": "2 Cu at 2.52 Å, 4 Sn (1 at 2.60, 1 at 2.61 and 2 at 2.65 Å) and 3 Ca (1 at 3.12 and 2 at 3.26 Å)", "Sn": "4 Cu (1 at 2.60, 1 at 2.61 and 2 at 2.65 Å), 3 Sn (1 at 3.00 and 2 at 3.36 Å) and 4 Ca (2 at 3.42 and 2 at 3.64 Å) [1 more Ca at 3.81 Å]"}, "lowest_mixture_of_other_formulas": [{"formula": "CaSn2", "space_group": "R-3m", "share_of_atoms": 0.6, "formation_energy_eV_per_atom": -0.548, "structure_is_by_analogy": true}, {"formula": "Cu", "share_of_atoms": 0.4}], "energy_above_that_mixture_meV_per_atom": -11}, "structure": {"cell": {"a": 10.953, "b": 4.209, "c": 4.816, "beta": 108.06}, "sites": [["Ca", "2a", 0, 0, 0], ["Cu", "4i", 0.2609, 0, 0.8655], ["Sn", "4i", 0.3567, 0, 0.4318]], "relaxed_in": "r²SCAN", "before_relaxation": {"source": "a calculated one from the Materials Project", "space_group": "C2/m", "cell": {"a": 10.991, "b": 4.21, "c": 4.79, "beta": 107.25}, "sites": [["Ca", "2a", 0, 0, 0], ["Cu", "4i", 0.2604, 0, 0.8642], ["Sn", "4i", 0.3577, 0, 0.4295]]}}, "notes_on_the_results": {"notes": ["Learned potentials relaxed some other structures of this formula and put them higher, and DFT didn't calculate them, so one may still be lower. The nearest is in space group I4/mmm, and is estimated to lie about 45 meV per atom higher.", "The relaxed crystal is itself among the listed phases, one from the Materials Project, and the Materials Project or the COD lists a sample in its space group.", "No lower state came from starting with parallel spins."]}, "run_times": {"relaxation_and_ground_state": ["r²SCAN single point, 5 runs (5 atoms): from 15 s (360 k-points, light settings) to 35 s (360 k-points, spin-polarised, light settings) on 4 vCPUs (AMD EPYC), summing to 2.2 min.", "r²SCAN relaxation (5 atoms, 360 k-points, 5 steps): 13 s on 16 vCPUs (AMD EPYC).", "r²SCAN single point with band energies (5 atoms, 420 k-points, bands at 516 k-points): 6 s on 16 vCPUs (AMD EPYC).", "r²SCAN single point with density of states (5 atoms, 243 k-points, 1,944-point k-mesh for the density of states): 9 s on 16 vCPUs (Intel Xeon).", "r²SCAN+SOC single point with density of states (5 atoms, 243 k-points, 1,944-point k-mesh for the density of states): 47 s on 16 vCPUs (AMD EPYC).", "Together these used 29 vCPU-minutes."]}}